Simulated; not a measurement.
{"formula": "BaMnO3", "space_group": "P6_3/mmc", "property": "a first look at the phonon spectrum and its stability", "method": {"name": "harmonic phonons in a learned potential, starting from the crystal as relaxed in r²SCAN+U (U = 1.7 eV on Mn)", "program": "the learned potential PET-OMat", "settings": {"potential": "PET-OMat"}, "run_in": "PET-OMat", "by_quantity": ["highest phonon at Γ without LO–TO splitting: PET-OMat, harmonic, on a structure that the potential relaxed and DFT didn't"], "in_general": "The potential, and not DFT, relaxes the crystal. Force constants come from moving each atom in a supercell. A potential has no electric fields or spins, so the LO–TO splitting is missing. In PET-MAD, 14 of 217 non-magnetic crystals known at room temperature have imaginary modes, and nine in ten of the stable ones' entropies lie within 8% of measured ones (CRC Handbook; Robie and Hemingway, 1995). The potential gives the forces, and no DFT is run. Our own scripts relax the crystal, and find the force constants and frequencies at the calculated wavevectors. phonopy interpolates, and the scripts sum over its modes.", "caveats": ["Dispersion: every mode's frequency in cm⁻¹ along three lines from Γ, in the reciprocal axes of the conventional cell, up to the wave that doubles the primitive cell. A point with * is interpolated. A mode with * that lies below the lowest calculated one may be the interpolation's own error."]}, "notes": ["Dispersion: every mode's frequency in cm⁻¹ along three lines from Γ, in the reciprocal axes of the conventional cell, up to the wave that doubles the primitive cell. A point with * is interpolated. A mode with * that lies below the lowest calculated one may be the interpolation's own error."], "caution": "Some of these results are doubtful; see the notes after them.", "structure": {"cell": {"a": 5.715, "c": 4.842}, "sites": [["Ba", "2c", "1/3", "2/3", 0.25], ["Mn", "2a", 0, 0, 0], ["O", "6h", 0.8517, 0.7034, 0.25]], "relaxed_in": "r²SCAN+U (U = 1.7 eV on Mn)", "starting_structure": "a calculated one from the Materials Project"}, "values": {"has_no_imaginary_phonon_by_a_learned_potential": false, "lowest_optical_phonon_at_Γ_(negative_if_imaginary)_by_a_learned_potential_in_cm⁻¹": -38, "highest_phonon_at_Γ_without_the_LO_shift_by_a_learned_potential_in_cm⁻¹": 638, "lowest_phonon_among_the_waves_that_double_the_cell_(negative_if_imaginary)_by_a_learned_potential_in_cm⁻¹": -42, "most_imaginary_phonon_(negative_or_0_if_there_is_none)_by_a_learned_potential_in_cm⁻¹": -42, "top_of_the_phonon_spectrum_by_a_learned_potential_in_cm⁻¹": 640, "mean_phonon_frequency_by_a_learned_potential_in_cm⁻¹": null, "ratio_of_the_lowest_phonon_gap's_upper_edge_to_its_lower_(1_if_there_is_no_gap)_by_a_learned_potential": null, "zero-point_energy_by_a_learned_potential_in_meV_per_atom": null, "vibrational_entropy_at_298_K_by_a_learned_potential_in_J/(K·mol_of_atoms)": null, "harmonic_heat_capacity_at_298_K_by_a_learned_potential_in_J/(K·mol_of_atoms)": null}, "notes_on_the_results": {"notes": ["Harmonic phonons in the learned potential PET-OMat, which learned PBE, from moving each atom in a supercell at least 11 Å across. The potential itself relaxed the crystal, to 14.41 Å³ per atom, and every value here is for that structure, which DFT didn't relax. The potential has no electric fields, so a polar insulator's LO–TO splitting is missing, and the top of its spectrum may be too low. PET-OMat learned the oxides and fluorides of Mn with a Hubbard U. PET-OMat takes no spins as input, and learned mostly from parallel ones.", "Stability: there are imaginary modes at 2 of the 6 wavevectors that were calculated. The lowest mode is 42i cm⁻¹ at M. It has 51% of its kinetic energy on O and 49% on Mn, and moves the atoms mostly along c. So in this potential the crystal would distort at 0 K. A potential can invent such a mode, and only DFT can settle it.", "At Γ the optical modes are at 38i, 60, 108 (×2), 124 (×2), 127, 250 (×2), 255, 318 (×2), 344, 371 (×2), 383 (×2), 391 (×2), 485, 498 (×2), 519, 568 (×2), 621 and 638 cm⁻¹. The whole spectrum's top is 640 cm⁻¹.", "On the zone's boundary, where a wave doubles the cell, the lowest mode at each point is 42i cm⁻¹ at M, 37 cm⁻¹ at L and 51 cm⁻¹ at A.", "The following don't count as values, since they need every mode to be real. With every imaginary mode, which is 0.3% of all, taken as a real one of the same size, the sums over the zone give a mean frequency of 320 cm⁻¹, a zero-point energy of 59.4 meV per atom, and at 298 K an entropy of 23.7 and a heat capacity of 19.8 J/(K·mol of atoms).", "Along (ζ, 0, 0), ζ = 0: 38i, 0 (×3), 60, 108 (×2), 124 (×2), 127, 250 (×2), 255, 318 (×2), 344, 371 (×2), 383 (×2), 391 (×2), 485, 498 (×2), 519, 568 (×2), 621, 638; ζ = 1/4*: 39i, 8, 50, 51, 82, 93, 104, 130, 148, 152, 250, 251, 267, 321, 337, 342, 370, 372, 385, 388, 390, 400, 478, 496, 514, 517, 569, 585, 625, 633; ζ = 1/2: 42i, 27, 35, 76, 80, 88, 131, 137, 159, 166, 250, 252, 279, 323, 341, 355, 369, 373, 386, 389, 393, 408, 474, 493, 516, 529, 569, 607, 610, 640.", "Along (ζ, ζ, 0), ζ = 0: as above; ζ = 1/3*: 44i, 30 (×2), 71, 100 (×2), 136, 144 (×2), 170, 251 (×2), 283, 340 (×2), 340, 371 (×2), 391 (×2), 401 (×2), 473, 504 (×2), 515, 606, 609, 616 (×2); ζ = 1/2: 42i, 27, 35, 76, 80, 88, 131, 137, 159, 166, 250, 252, 279, 323, 341, 355, 369, 373, 386, 389, 393, 408, 474, 493, 516, 529, 569, 607, 610, 640.", "Along (0, 0, ζ), ζ = 0: as above; ζ = 1/4: 20 (×2), 41, 57, 100 (×2), 126 (×2), 155, 174, 209 (×2), 242, 342 (×2), 375 (×2), 392 (×2), 396 (×2), 427, 501 (×2), 544, 549, 552 (×2), 615, 632; ζ = 1/2: 51 (×2), 71 (×4), 148 (×4), 205 (×2), 318 (×2), 373 (×4), 400 (×4), 518 (×4), 583 (×2), 631 (×2)."], "on_the_method": {"caveats": ["Stability: there are imaginary modes at 2 of the 6 wavevectors that were calculated.", "The following don't count as values, since they need every mode to be real. With every imaginary mode, which is 0.3% of all, taken as a real one of the same size, the sums over the zone give a mean frequency of 320 cm⁻¹, a zero-point energy of 59.4 meV per atom, and at 298 K an entropy of 23.7 and a heat capacity of 19.8 J/(K·mol of atoms)."]}}, "run_times": {"this_calculation": ["The learned potential PET-OMat, relaxation, and finite-displacement phonons in a supercell (160 atoms, 60 displacements): 22 s on 4 vCPUs (Intel Xeon).", "phonopy, phonon spectrum and thermal properties from given force constants (10 atoms): 2 s on 4 vCPUs (Intel Xeon).", "phonopy, phonon dispersion from given force constants (10 atoms): 1 s on 4 vCPUs (Intel Xeon).", "Together these used 1.7 vCPU-minutes."]}}